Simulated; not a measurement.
{"formula": "GeO2", "space_group": "Ima2", "property": "band gap", "method": {"name": "HSE06, without phonons or spin–orbit coupling, but for the values that name the coupling", "program": "dft", "known_error": "In our tests on crystals other than halides to which it gave 4 to 6 eV, HSE06 missed 14 measured band gaps by 0.4 eV on average, nearly always too narrow, and 28 edges of absorption by as much, either way."}, "notes": ["Coordinates of k are in the reciprocal axes of the conventional cell."], "values": {"band_gap_eV": 5.65, "gap_type": "indirect", "valence_top_at": "zone-boundary point k = (0, 0.5, 0.5)", "conduction_bottom_at": "Γ", "least_direct_gap_eV": 5.83, "least_direct_gap_at": "Γ", "band_gap_with_spin_orbit_eV": 5.65}, "measured": ["Measured on GeO2 (rutile, P42/mnm): band gap 4.6 eV.", "Measured on GeO2 (rutile, P42/mnm): band gap 4.68 eV.", "Measured on GeO2 (rutile, P42/mnm): band gap 4.68 eV (10 K, optical absorption)."], "structure": {"cell": {"a": 10.893, "b": 8.327, "c": 5.086}, "sites": [["Ge", "8c", 0.105, 0.139, 0], ["O", "4a", 0, 0, 0.1136], ["O", "4b", 0.25, 0.0585, 0.0655], ["O", "8c", 0.0853, 0.1785, 0.6659]], "relaxed_in": "r²SCAN", "starting_structure": "a calculated one from the Alexandria database"}, "ground_state": {"method": "r²SCAN", "program": "dft", "energy_above_hull_meV_per_atom": 96, "band_gap_eV": 4.44, "magnetic_order": "none"}, "notes_on_the_results": {"notes": ["Spin–orbit coupling doesn't change the gap in r²SCAN on this structure, and so is taken not to change HSE06's.", "The remaining notes are on the crystal's structure and ground state.", "The crystal lies 96 meV per atom above another structure of this formula, one from the Materials Project in space group P4_2/mnm."]}, "run_times": {"this_property": ["HSE06 single point (12 atoms, 32 k-points): 15 s on 16 vCPUs (AMD EPYC).", "r²SCAN+SOC single point with band energies (12 atoms, 45 k-points, with a search for the band edges over many further k-points): 26 s on 16 vCPUs (AMD EPYC).", "Together these used 11 vCPU-minutes.", "Of these, the runs added for a study of the band edges with spin–orbit coupling (methods run: r²SCAN+SOC) used 6.9 vCPU-minutes.", "A calculation may also rest on runs that weren't added for it."]}}